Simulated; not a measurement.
{"formula": "LiCrP2Se6", "space_group": "C2", "property": "refractive index and optical absorption", "method": {"name": "r²SCAN+rVV10 by independent particles, moved to HSE06's gap, without excitons, local fields, phonons or spin–orbit coupling", "program": "dft", "known_error": "We have no test on magnets, and in our tests on 54 other crystals with direct gaps over 1.2 eV, it missed the refractive index measured below the gap by 3% on average."}, "notes": ["In a magnet one shift for all transitions is crude, and those within an ion's own shell, which colour many such crystals, are missing. Local fields would lower the index and the absorption most for light polarised perpendicular to its layers. In our tests on four layered semiconductors, that index less the one within the layers was 0.2 to 0.6 too high, so a large birefringence may be half the real one, and a small one many times too small or of the wrong sign.", "HSE06 can open a false gap in a magnetic chalcogenide, pnictide or intermetallic compound of V, Cr, Fe, Co or Ni that is really a metal, or make a real gap far too wide: in one of our tests three times the measured one.", "The onsets share the error of HSE06's gap. In our tests on 44 magnetic insulators of 3d metals, HSE06 missed the measured gap, mostly an edge of absorption, by 0.7 eV on average, and was usually too wide.", "Coordinates of k are in the reciprocal axes of the conventional cell.", "The remaining notes are on the crystal's structure and ground state.", "Without a U, the gap in r²SCAN+rVV10 of a compound with moments on an open d shell can be several times too narrow.", "r²SCAN+rVV10 can choose the wrong magnetic order, or give one to a crystal that really has none."], "caution": "The crystal's structure or ground state is in some doubt; see the notes after the results.", "structure": {"cell": {"a": 6.25, "b": 10.829, "c": 7.012, "beta": 106.65}, "sites": [["Li", "2a", 0, 0, 0], ["Cr", "2a", 0, 0.6658, 0], ["P", "4c", 0.0526, 0.3328, 0.1627], ["Se", "4c", 0.2306, 0.5087, 0.2487], ["Se", "4c", 0.2325, 0.669, 0.7534], ["Se", "4c", 0.2395, 0.8204, 0.2468]], "relaxed_in": "r²SCAN+rVV10", "starting_structure": "a calculated one, made by putting other elements into a structure from the Materials Project or the Crystallography Open Database and relaxing it with the learned potential PET-OMat"}, "values": {"refractive_index_at_long_wavelengths": 2.75, "electronic_permittivity": 7.56, "refractive_index_at_589_nm": 3.1, "refractive_index_at_589_nm_by_polarisation": {"perpendicular to the ab plane": 2.71, "along a": 3.27, "along b": 3.28}, "birefringence_at_long_wavelengths": 0.427, "birefringence_at_589_nm": 0.568, "abbe_number": null, "onset_of_direct_absorption_at_1_per_μm_eV": 2.33, "onset_above_band_gap_eV": 0.22, "onset_of_direct_absorption_at_10_per_μm_eV": 2.56, "direct_absorption_at_589_nm_per_μm": 0, "efficiency_of_an_ideal_solar_cell_0.5_μm_thick_by_direct_absorption_percent": 14.5}, "ground_state": {"method": "r²SCAN+rVV10", "program": "dft", "energy_above_hull_meV_per_atom": 0, "magnetic_order": "ferromagnetic", "kind_of_order_is_decided_in_this_method": false}, "notes_on_the_results": {"notes": ["Every transition is moved up by 0.70 eV, which makes the least direct gap 2.26 eV, as in HSE06. The band gap in HSE06 is 2.10 eV, and without phonons nothing is absorbed between the two.", "The transition across r²SCAN+rVV10's least direct gap, at a point near k = (0.33, 1, −0.25), is weak: its Kane energy 2|p|²/m is 0.14 eV, as a mean over polarisations. The first transition at that point whose mean Kane energy is 1 eV or more lies 0.40 eV higher.", "Some polarisation reaches 1 per μm at 2.28 eV, and at 2.37 eV all of them do, a spread of 0.09 eV. The first polarisation lies nearly perpendicular to the ab plane and the last along b, 90° apart.", "Up to 9 eV, the mean ε₂, smoothed by 0.1 eV, has a peak of 10 at 5.2 eV.", "The mean index rises by 0.4815 from 656 to 486 nm, for an Abbe number of 4.4, which doesn't count, since the crystal absorbs at or near those wavelengths.", "Sunlight (AM1.5G) offers 12.4 mA/cm² above the band gap of 2.10 eV, of which a film 500 nm thick on a mirror, with no reflection at its front, absorbs 8.8 by direct transitions. With only the radiative loss of a perfect absorber with that gap, a film's efficiency would be 14.5%.", "The remaining notes are on the crystal's structure and ground state.", "The magnetic order is undecided, since the lowest states are too close to rank with confidence.", "The gap depends on the order: in r²SCAN+rVV10 and on the same k-points, another state, with opposed spins and no net moment, has a gap that is 0.20 eV wider."]}, "run_times": {"this_property": ["HSE06 single point with band energies (10 atoms, 36 k-points, bands at 6 k-points, spin-polarised): 29 s on 16 vCPUs (AMD EPYC).", "r²SCAN+rVV10 single point with independent-particle optics (10 atoms, 192 k-points, 48-point k-mesh for the optics, 111 bands, k·p interpolation between the k-points, spin-polarised): 26 s on 16 vCPUs (AMD EPYC).", "r²SCAN+rVV10 single point with independent-particle optics (10 atoms, 192 k-points, 1 k-point for the optics, 23 empty bands, spin-polarised): 77 s on 16 vCPUs (Intel Xeon).", "Together these used 35 vCPU-minutes."]}}